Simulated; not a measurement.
{"formula": "In7AlP8", "space_group": "F-43m", "property": "point defect", "of": {"defect": "Fe on In's site", "site": ["In", "4a", 0, 0, 0]}, "method": {"name": "r²SCAN+rVV10 supercell at one k-point, searched from several starting structures in PBEsol, corrected for its size, and set against HSE06's band edges", "program": "VASP 6.6.1, with our DFT code for the band edges and the permittivity, and pydefect 0.10.1 for the correction", "known_error": "Twenty-nine levels of Ti to Cu, nearly all in tetrahedral semiconductors, were 0.2 eV from measured ones on average, but both in gaps of over 3.5 eV were 0.8 too high; formation energies were 0.5 eV off for Schottky and Frenkel pairs, nearly all in halides, and a like calculation of neutral oxygen vacancies was 0.8 eV off."}, "notes": ["Where Fe has a partly filled d or f shell, its levels are less sure, since r²SCAN misplaces such a shell.", "The remaining notes are on the crystal's structure and ground state.", "The gap in r²SCAN+rVV10 is typically 20 to 30% too narrow, by our tests."], "caution": "Some of these results are doubtful; see the notes after them.", "structure": {"cell": {"a": 11.663}, "sites": [["In", "4a", 0, 0, 0], ["In", "24g", 0.0006, 0.25, 0.25], ["Al", "4b", 0.5, 0.5, 0.5], ["P", "16e", 0.3806, 0.3806, 0.3806], ["P", "16e", 0.875, 0.875, 0.875]], "relaxed_in": "r²SCAN+rVV10", "starting_structure": "an ordered model of a disordered alloy, made by putting other elements into a structure from the Materials Project or the Crystallography Open Database and relaxing it with the learned potential PET-OMat"}, "values": {"host_band_gap_eV": 1.7, "stable_charges": [0, -1], "transition_levels": [{"charges": "0/-1", "above_valence_band_eV": 1.07, "below_conduction_band_eV": 0.63}], "formation_energy_with_fermi_level_at_valence_band_top_eV": {"+2": 1.75, "+1": 1.51, "0": 1.46, "-1": 2.52, "-2": 4.45}, "formation_energy_with_fermi_level_in_mid_gap_eV": 1.46, "growth_for_these_energies": {"favours_the_defect": "most", "chemical_potentials_from_elements_at_0_K_eV": {"Fe": -0.26, "In": 0.0}, "in_equilibrium_with": ["the phases into which the crystal would decompose, in its place", "solid InAlP₂ from Alexandria", "solid FeP from the Materials Project"]}, "unpaired_electrons": {"0": 5, "-1": 4}, "capture_of_a_carrier": {"charge_before": -1, "captures": "hole", "zero_phonon_line_eV": 1.07, "relaxation_energy_eV": 0.09, "mean_phonon_energy_meV": null, "huang_rhys_factor": null, "classical_barrier_to_nonradiative_capture_eV": null, "emission_peak_if_radiative_eV": 0.98, "emission_width_at_300_K_eV": 0.16}}, "ground_state": {"method": "r²SCAN+rVV10", "program": "our DFT code", "energy_above_hull_meV_per_atom": 9, "magnetic_order": "none"}, "notes_on_the_results": {"notes": ["Charges from +3 to −3 were calculated, in a supercell of 64 atoms whose images lie 11.7 Å apart. There, at one mean-value k-point, away from Γ, VASP relaxed 33 defect structures with PBEsol, and then, with r²SCAN+rVV10, the best at each charge that the defect held. A relaxation stops, often at its first step in the second functional, once it is predicted to gain under 4 meV more in the first or 8 meV in the second, and that gain is counted. One that runs out of steps may have up to 50 meV left. The size correction (after Kumagai and Oba) uses a static permittivity of 12.0. Of two sites it is on the one that is lowest at a charge of −1, by 0.14 eV in PBEsol. Its other charges were started only there, and on another site its levels may differ.", "Aligned by the mean electrostatic potential, HSE06's valence-band top lies 0.24 eV below r²SCAN+rVV10's, and its conduction-band bottom 0.11 eV above r²SCAN+rVV10's, whose gap is 1.35 eV with the supercell's settings. Unless it is said below, a deep level stays put while those edges move, so its depth changes by that edge's shift.", "No positive state was found to be stable in the gap (though the crossing (+1/0) lies only 0.05 eV inside the valence band).", "At a charge of −1, with four unpaired electrons and 92% of the atoms' spin on one Fe, it has 4 P at 2.34 Å, where In had 4 P at 2.52 Å. At a charge of 0, with five unpaired electrons and 84% of the atoms' spin on one Fe, it has 4 P at 2.34 Å, where In had 4 P at 2.52 Å.", "These energies put the crystal 9 meV per atom above its competing phases of other formulas, which is within the functional's error, so it is taken as level with them, which narrows the chemical potentials' range or fixes them.", "At a charge of −1 the defect can capture a hole from the valence-band top, which frees 1.07 eV. The atoms then move, by 1.1 amu^½ Å in mass-weighted distance, and give 0.09 eV to phonons, so the emission peaks at 0.98 eV. Of that relaxation, 0.04 eV is the correction for the cell's size, mostly for the ions' polarisation beyond it. The motion and its forces are only those within the cell. They relax too little within the cell for the phonons' energy to be told from noise, but by a classical estimate the band is 0.16 eV wide at half its height at 300 K. As it came, that energy is 28 meV, for a Huang–Rhys factor of 3.1, which is only for information. The two states' parabolas cross 2.7 eV up, which is the classical barrier to capture without light. Any error in HSE06's gap passes into these energies. This isn't the light of a transition within Fe's own d or f shells, which wasn't calculated. With so little relaxation the barrier can't be told from noise either. In our tests in GaN, this method's emission peaks were 0.15 to 0.9 eV too low.", "With the Fermi level at the valence-band top, the formation energy is 2.46 eV at a charge of +3 and 7.29 eV at −3. By these runs those charges are never stable, and in a larger cell the defect may not keep them.", "At a charge of +2 and +1, where it isn't stable, the last carriers may be the band's own, which only so small a cell holds near the defect. Only the nearest neighbours are listed, so longer bonds may be left out."]}, "run_times": {"this_property": ["Our DFT code, r²SCAN single point, 2 runs (16 atoms): 6 s (3×3×3 k-mesh) and 10 s (5×5×5 k-mesh) on 4 vCPUs (AMD EPYC).", "Our DFT code, r²SCAN single point with band energies, 3 runs (16 atoms): from 11 s (3×3×3 k-mesh, bands at 2 k-points) to 17 s (4×4×4 k-mesh, bands at 4 k-points) on 4 vCPUs (AMD EPYC), summing to 42 s.", "Our DFT code, HSE06 single point (16 atoms, 4×4×4 k-mesh): 47 s on 16 vCPUs (AMD EPYC).", "Our DFT code, r²SCAN DFPT Γ-point phonons, permittivity and Born charges with their ground state (16 atoms, 4×4×4 k-mesh, 4×4×4 k-mesh for the density and further k-points of its own for the field's response): 74 s on 16 vCPUs (AMD EPYC).", "pydefect, finite-size charge corrections, 39 runs: 2 to 3 s each on 4 vCPUs, summing to 82 s.", "Its runs, timed or not, include those on the perfect crystal, and any on an element, but not those behind its hull of competing phases."]}}